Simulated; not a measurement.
{"formula": "CuAu8Sn2", "space_group": "Immm", "property": "plasma frequency and Fermi velocity", "method": {"name": "r²SCAN", "program": "The DFT code and BoltzTraP2 26.3.1", "known_error": "In our tests on 28 metals, its plasma frequencies missed the measured ones by 13% in the median and were mostly too high, most of all in the magnets Fe and FeSn, at 1.7 and 2.6 times the measured."}, "notes": ["BoltzTraP2 interpolated the bands from 1151 irreducible k-points. The sums over the Fermi surface are at 300 K, without spin–orbit coupling. The plasma frequency is Drude's, unscreened. All electrons are taken to have one mean free path λ, which isn't calculated. Correlations that make electrons heavier are left out."], "structure": {"cell": {"a": 4.253, "b": 7.639, "c": 12.829}, "sites": [["Cu", "2a", 0, 0, 0], ["Au", "4h", 0, 0.2875, 0.5], ["Au", "4j", 0.5, 0, 0.1915], ["Au", "8l", 0, 0.2421, 0.1473], ["Sn", "4i", 0, 0, 0.3538]], "relaxed_in": "r²SCAN", "starting_structure": "a calculated one from the Alexandria database"}, "values": {"plasma_frequency_eV": 5.92, "rms_fermi_velocity_1e5_m_per_s": 9.15, "resistivity_times_mean_free_path_1e-16_ohm_m2": 13.7, "lowest_plasma_frequency_eV": 4.87, "highest_plasma_frequency_eV": 6.74, "resistivity_times_mean_free_path_along_best_axis_1e-16_ohm_m2": 11.0, "resistivity_times_mean_free_path_along_worst_axis_1e-16_ohm_m2": 18.2}, "ground_state": {"method": "r²SCAN", "program": "dft", "energy_above_hull_meV_per_atom": 41, "magnetic_order": "none"}, "notes_on_the_results": {"notes": ["The plasma frequency is 6.74 eV along a, 5.99 along b and 4.87 along c, with a root mean square of 5.92. On their own k-mesh, these sums have 0.30 states per eV and atom at the Fermi level.", "The resistivity times λ is 11.0 × 10⁻¹⁶ Ω m² along a, 13.5 along b and 18.2 along c, with a harmonic mean of 13.7."]}, "run_times": {"this_property": ["r²SCAN single point with band energies, 8 runs (11 atoms, 225 k-points): from 9 s (bands at 77 k-points) to 26 s (bands at 320 k-points) on 16 vCPUs (AMD EPYC), summing to 2.8 min.", "BoltzTraP2, band interpolation and Boltzmann transport, 4 runs (11 atoms, 5 bands): from 10 s (188 irreducible k-points) to 17 s (454 irreducible k-points) on 4 vCPUs (AMD EPYC), summing to 58 s.", "Together these used 48 vCPU-minutes."]}}